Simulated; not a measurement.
{"formula": "Ca3CuAg", "space_group": "P2_1/m", "property": "plasma frequency and Fermi velocity", "method": {"name": "r²SCAN", "program": "The DFT code and BoltzTraP2 26.3.1", "known_error": "In our tests on 28 metals, its plasma frequencies missed the measured ones by 13% in the median and were mostly too high, most of all in the magnets Fe and FeSn, at 1.7 and 2.6 times the measured."}, "notes": ["BoltzTraP2 interpolated the bands from 4248 irreducible k-points. The sums over the Fermi surface are at 300 K, without spin–orbit coupling. The plasma frequency is Drude's, unscreened. All electrons are taken to have one mean free path λ, which isn't calculated. Correlations that make electrons heavier are left out."], "structure": {"cell": {"a": 8.096, "b": 4.24, "c": 8.604, "beta": 109.14}, "sites": [["Ca", "2e", 0.0808, 0.25, 0.2332], ["Ca", "2e", 0.3092, 0.25, 0.9256], ["Ca", "2e", 0.6503, 0.25, 0.412], ["Cu", "2e", 0.0494, 0.25, 0.5693], ["Ag", "2e", 0.6415, 0.25, 0.7989]], "relaxed_in": "r²SCAN", "starting_structure": "a calculated one from the Alexandria database"}, "values": {"plasma_frequency_eV": 3.51, "rms_fermi_velocity_1e5_m_per_s": 4.63, "resistivity_times_mean_free_path_1e-16_ohm_m2": 19.7, "lowest_plasma_frequency_eV": 3.18, "highest_plasma_frequency_eV": 3.94, "resistivity_times_mean_free_path_along_best_axis_1e-16_ohm_m2": 16.3, "resistivity_times_mean_free_path_along_worst_axis_1e-16_ohm_m2": 23.4}, "ground_state": {"method": "r²SCAN", "program": "dft", "energy_above_hull_meV_per_atom": 13, "magnetic_order": "none"}, "notes_on_the_results": {"notes": ["The plasma frequency is 3.94 eV along b, 3.37 at 10° from the normal to the ab plane and 3.18 at 10° from a, with a root mean square of 3.51. On their own k-mesh, these sums have 0.62 states per eV and atom at the Fermi level.", "The resistivity times λ is 16.3 × 10⁻¹⁶ Ω m² along b, 20.6 at 3° from the normal to the ab plane and 23.4 at 3° from a, with a harmonic mean of 19.7."]}, "run_times": {"this_property": ["r²SCAN single point with band energies, 13 runs (10 atoms, 168 k-points): from 13 s (bands at 80 k-points) to 41 s (bands at 1,062 k-points) on 16 vCPUs (AMD EPYC), summing to 6.1 min.", "BoltzTraP2, band interpolation and Boltzmann transport, 4 runs (10 atoms, 6 bands): from 5 s (80 irreducible k-points) to 16 s (1,514 irreducible k-points) on 4 vCPUs (AMD EPYC), summing to 32 s.", "BoltzTraP2, band interpolation and Boltzmann transport (10 atoms, 6 bands, 4,248 irreducible k-points): 46 s on 32 vCPUs (AMD EPYC).", "Together these used 2.1 vCPU-hours."]}}